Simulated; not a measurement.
{"formula": "CsLiLaCl5", "space_group": "C2/c", "property": "spin–orbit splittings at the band edges", "method": {"name": "r²SCAN with spin–orbit coupling", "program": "dft", "known_error": "In our tests on 11 semiconductors with no atom heavier than tellurium, r²SCAN's split-off energies were typically 5% under the measured ones (in Carrier and Wei, arXiv:cond-mat/0403409), while its gaps are usually too narrow, and its spin splittings have had only one test against measurement (Sakano et al., arXiv:1205.3005)."}, "notes": ["The bands, and so the gap, were made self-consistent with spin–orbit coupling, with no atom moved.", "The crystal has an inversion, which with time reversal keeps every level twofold, so no band's spins are split.", "Coordinates of k are in the reciprocal axes of the conventional cell.", "The remaining notes are on the crystal's structure and ground state.", "The gap of a halide in r²SCAN+rVV10 is typically 25 to 35% too narrow, by our tests."], "structure": {"cell": {"a": 8.963, "b": 12.444, "c": 10.189, "beta": 110.49}, "sites": [["Cs", "4e", 0, 0.3546, 0.25], ["Li", "4e", 0, 0.6887, 0.25], ["La", "4a", 0, 0, 0], ["Cl", "4e", 0, 0.0869, 0.25], ["Cl", "8f", 0.105, 0.2024, 0.6113], ["Cl", "8f", 0.1887, 0.4233, 0.929]], "relaxed_in": "r²SCAN+rVV10", "starting_structure": "a calculated one from the Alexandria database"}, "values": {"r²SCAN_gap_without_the_coupling_eV": 5.1, "r²SCAN_gap_with_the_coupling_eV": 5.0, "valence_top_at": "near k = (0.17, 0, −0.33)", "conduction_bottom_at": "Γ", "valence_spin_splitting_meV": 0, "valence_spin_splitting_coefficient_α_eV_Å": 0, "conduction_spin_splitting_meV": 0, "conduction_spin_splitting_coefficient_α_eV_Å": 0}, "ground_state": {"method": "r²SCAN+rVV10", "program": "dft", "energy_above_hull_meV_per_atom": 89, "magnetic_order": "none"}, "notes_on_the_results": {"notes": ["Without the coupling, neither edge is a threefold level that lies clear of the other bands, so no split-off energy is given."]}, "run_times": {"this_property": ["r²SCAN single point (16 atoms, 3×3×3 k-mesh): 11 s on 4 vCPUs (Intel Xeon).", "r²SCAN single point (16 atoms, 84 k-points): 15 s on 16 vCPUs (Intel Xeon).", "r²SCAN single point with band energies, 2 runs (16 atoms, 3×3×3 k-mesh): 11 s (bands at 51 k-points) and 19 s (bands at 34 k-points) on 16 vCPUs (Intel Xeon).", "r²SCAN+SOC single point with band energies (16 atoms, 3×3×3 k-mesh, with a search for the band edges over many further k-points): 22 s on 16 vCPUs (Intel Xeon).", "Together these used 19 vCPU-minutes."]}}